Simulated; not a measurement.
{"formula": "LaInIrO6", "space_group": "P-31c", "property": "relaxed structure and formation energy", "method": {"name": "r²SCAN", "program": "dft", "known_error": "On oxides and halides in our tests, it missed measured formation enthalpies by 0.07 eV per atom and volumes by 1% on average. Its competing phases and elements may have used one too. Put on one zero, their energies agreed within 0.13 meV per atom in nine of ten, but about one magnetic run in fifty ended in another state."}, "notes": ["A learned potential took the relaxation's first steps, and DFT finished it. No distortion of lower symmetry was looked for, except any that an order of spins or orbitals brings, so the crystal may be unstable against one.", "The values with spin–orbit coupling rest on a further run, with no atom moved and the spins started along c. All the others leave it out.", "The hull is built from a list of measured and predicted phases of these elements, in the same method. Most of those were relaxed by a learned potential and then loosely by DFT, which in a few left the potential's cell as it was.", "In our tests the cohesive energies of 22 transition metals missed by 0.4 eV per atom on average, and a compound carries its elements' errors in proportion.", "Our list of phases has no other structure of this formula, so none was compared.", "Its gap is called direct or indirect in the zone of the magnetic cell, which is twice as large as the crystal's primitive cell and folds its bands.", "The magnetic orders were compared without spin–orbit coupling, which is strong on Ir, and can change which is lowest.", "r²SCAN can choose the wrong magnetic order, or give one to a crystal that really has none."], "caution": "Some of these results are doubtful; see the notes after them.", "values": {"formation_energy_eV_per_atom": -1.869, "energy_above_hull_meV_per_atom": 42, "cohesive_energy_eV_per_atom": 5.26, "band_gap_eV": 0.68, "gap_is_direct": false, "least_direct_gap_eV": 0.84, "density_g_per_cm3": 7.01, "volume_Å3_per_atom": 14.27, "magnetic_order": "antiferromagnetic", "net_moment_μB_per_formula_unit": 0.0, "formation_energy_with_spin_orbit_eV_per_atom": -1.878, "band_gap_with_spin_orbit_eV": 0.61, "dimensions_of_bonding": 3, "is_polar": false, "nearest_neighbours_Å": {"Ir–O": 1.93, "In–O": 2.16, "La–O": 2.45}, "neighbours": {"La": "6 O at 2.45 Å [LaO₆ octahedron]", "In": "6 O at 2.16 Å [InO₆ octahedron, angles 75 to 97°]", "Ir": "6 O at 1.93 Å [IrO₆ octahedron]", "O": "1 Ir at 1.93 Å, 1 In at 2.16 Å (Ir–O–In 99°) and 1 La at 2.45 Å"}, "shortest_distances_of_other_pairs_Å": {"In–Ir": 3.12}, "lowest_mixture_of_other_formulas": [{"formula": "La2IrO6", "space_group": "P2_1/c", "share_of_atoms": 0.5, "formation_energy_eV_per_atom": -2.475, "structure_is_from": "Alexandria"}, {"formula": "In2O3", "space_group": "Ia-3", "share_of_atoms": 0.278, "formation_energy_eV_per_atom": -1.851, "structure_is_from": "the Materials Project"}, {"formula": "IrO2", "space_group": "P4_2/mnm", "share_of_atoms": 0.167, "formation_energy_eV_per_atom": -0.949, "structure_is_from": "the Materials Project"}, {"formula": "O2", "space_group": "C2/m", "share_of_atoms": 0.056, "formation_energy_eV_per_atom": -0.028, "structure_is_from": "the Materials Project"}], "energy_above_that_mixture_meV_per_atom": 42}, "structure": {"cell": {"a": 5.408, "c": 10.142}, "sites": [["La", "2b", 0, 0, 0], ["In", "2c", "1/3", "2/3", 0.25], ["Ir", "2d", "2/3", "1/3", 0.25], ["O", "12i", 0.0323, 0.3807, 0.6421]], "relaxed_in": "r²SCAN", "before_relaxation": {"source": "a calculated one from the Alexandria database", "space_group": "P-31c", "cell": {"a": 5.469, "c": 10.183}, "sites": [["La", "2b", 0, 0, 0], ["In", "2c", "1/3", "2/3", 0.25], ["Ir", "2d", "2/3", "1/3", 0.25], ["O", "12i", 0.032, 0.3788, 0.641]]}}, "notes_on_the_results": {"notes": ["Through its 6 O, La shares corners with 6 In and 6 Ir. Through its 6 O, In shares edges with 3 Ir, and corners with 6 La. Through its 6 O, Ir shares edges with 3 In, and corners with 6 La.", "The formation energy is relative to double hcp La, tetragonal In, fcc Ir and O₂ molecules.", "The magnetic order is undecided, since the states that were compared may fill their orbitals differently.", "Without a U, the gap in r²SCAN of a compound with moments on an open d shell can be several times too narrow."]}, "run_times": {"relaxation_and_ground_state": ["The learned potential PET-MAD, first guess at the structure, which DFT may not use (18 atoms): 12 s on 4 vCPUs (Intel Xeon).", "r²SCAN single point, 6 runs (18 atoms): from 9 s (75 k-points, light settings) to 17 s (75 k-points, spin-polarised, light settings) on 4 vCPUs (AMD EPYC), summing to 82 s.", "r²SCAN single point, 7 runs (spin-polarised): from 10 s (36 atoms, 48 k-points, light settings) to 26 s (36 atoms, 84 k-points) on 16 vCPUs (AMD EPYC), summing to 1.9 min.", "r²SCAN relaxation, 2 runs (spin-polarised): 16 s (18 atoms, 75 k-points, 5 steps) and 22 s (36 atoms, 45 k-points, 6 steps) on 16 vCPUs (AMD EPYC).", "r²SCAN single point with band energies, 4 runs (36 atoms, spin-polarised): from 23 s (24 k-points, bands at 12 k-points) to 84 s (84 k-points, bands at 95 k-points) on 16 vCPUs (AMD EPYC), summing to 3.3 min.", "r²SCAN+SOC single point with band energies (36 atoms, 24 k-points, bands at 12 k-points): 6.0 min on 16 vCPUs (AMD EPYC).", "Together these used 3.3 vCPU-hours."]}}